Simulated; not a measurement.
{"material": "TiGa₃ on InP(001)", "family": "metallic compounds on III–V and II–VI semiconductors", "design": {"semiconductor": "InP", "face": "(001)", "contact": "TiGa3"}, "name": "TiGa₃ on InP(001)", "semiconductor": "InP", "semiconductor_face": "(001)", "contact": "TiGa3", "contact_structure": "relaxed from COD 1533859", "contact_space_group": "I4/mmm", "spin": "none, so any magnetic order is left out", "terminating_element": null, "segregated_element": null, "method": "Periodic cells of alternating semiconductor and contact, each with two interfaces and its own orientation of the contact, which takes the strain. The learned potential PET-MAD chose each cell's endings and arrangement. Our DFT code then relaxed all but the semiconductor's middle in r²SCAN (PAW, 480 eV). A barrier joins r²SCAN's Fermi level to the bulk's HSE06 band edges through the electrostatic potential in that middle, with spin–orbit coupling in the valence edge. It and the interface energy are means of the cell's two interfaces. The interface energy is against the bulk semiconductor and the strained contact, whose strain energy is the learned potential's, at the chemical potentials given, which are in the middle of any range that is left free, and against the pure element for any added atoms. That with no reservoir has each cell at the potentials that favour it least, of those that the two crystals allow. A relaxation has settled once its forces are under 0.12 eV/Å and the next step promises under 0.03 eV, or once they are under 0.35 eV/Å and two steps have gained under 0.03 eV.", "check_against_measurements": {"summary": "This method failed its comparison with measurements on such contacts. Against 47 published barriers of cleanly laid contacts on III–V crystals, nearly all pure metals and two on an antimony-covered face, it was 0.30 eV off (root mean square), and 0.19 eV too low on average. The difference between two contacts on one crystal was 0.22 eV off, which is worse than the 0.17 eV of predicting none, though the difference between two semiconductors under one metal did beat that. These compounds, the ordered alloys and interface energies are unchecked. So these values are this method's, and aren't known to be a real contact's.", "properties": {}}, "notes": ["with one cell, the barrier is that of the arrangement found, and another search could give a different one", "every interface is clean and at 0 K; the search lets the outer 3 to 4 Å of each crystal mix, which for a reactive metal can take up most or all of the contact, as that may be only 11 Å thick", "the search is short and can miss the lowest arrangement, and the barriers have no image lowering or band bending", "the k-mesh is shifted to leave out the zone's centre, so states at a band's very edge aren't sampled; a negative barrier means that the Fermi level lies in the band, and its size is rough", "VASP supplied the band edges' small steps from the k-mesh to the true extrema, and the spin–orbit shift"], "caution": "Some of these results are doubtful; see the notes after them.", "electron_barrier_eV": 0.48, "hole_barrier_eV": 0.85, "hse06_band_gap_eV": 1.34, "interface_energy_J_per_m2": 0.59, "interface_energy_with_no_reservoir_J_per_m2": 1.29, "values_are": "means over the cells", "cells_without_a_result": 0, "barrier_standard_error_eV": 0.14, "barrier_standard_error_is": "from the 0.14 eV by which such a contact's cells usually scatter", "chemical_potentials_against_the_elements_eV": {"In": -0.38, "P": -0.38, "Ti": -0.8, "Ga": -0.27}, "cells": [{"contact_face": "(001)", "contact_strains_percent": [-0.7, -0.7], "area_angstrom2": 69.7, "formula": "Ga43In32P36Ti20", "electron_barrier_eV": 0.48, "hole_barrier_eV": 0.85, "interface_energy_J_per_m2": 0.59, "rough_electron_barriers_at_the_semiconductors_upper_and_lower_faces_from_the_field_in_its_middle_eV": [0.56, 0.41], "k_mesh": [4, 4, 1], "largest_force_eV_per_angstrom": 0.072, "relaxation_settled": true, "thickest_mixed_layer_angstrom": 0.0, "contact_atoms": 63, "contact_atoms_over_3.6_angstrom_from_the_semiconductors": 31, "structure_from_the_learned_potential": {"lattice_angstrom": [[8.349, 0.0, 0.0], [0.0, 8.349, 0.0], [4.065, 0.149, 39.155]], "species": ["Ga", "Ga", "Ga", "Ga", "Ga", "Ga", "Ga", "Ga", "Ga", "Ga", "Ti", "Ti", "Ti", "Ti", "Ti", "Ga", "P", "P", "P", "P", "In", "In", "In", "In", "P", "P", "P", "P", "In", "In", "In", "In", "P", "P", "P", "P", "In", "In", "In", "In", "P", "P", "P", "P", "In", "In", "In", "In", "P", "P", "P", "P", "In", "In", "In", "In", "P", "P", "P", "P", "In", "In", "In", "In", "P", "P", "P", "P", "In", "In", "In", "In", "P", "P", "P", "P", "In", "In", "In", "In", "P", "P", "P", "P", "Ti", "Ga", "Ti", "Ti", "Ga", "Ti", "Ti", "Ga", "Ga", "Ga", "Ga", "Ga", "Ga", "Ga", "Ga", "Ga", "Ga", "Ti", "Ti", "Ti", "Ti", "Ti", "Ga", "Ga", "Ga", "Ga", "Ga", "Ga", "Ga", "Ga", "Ga", "Ga", "Ga", "Ga", "Ga", "Ga", "Ga", "Ti", "Ti", "Ti", "Ti", "Ti", "Ga", "Ga", "Ga", "Ga", "Ga"], "cartesian_positions_angstrom": [[4.205, 6.12, -15.22], [5.842, 2.788, -15.214], [5.014, 0.285, -15.208], [0.832, 4.457, -15.206], [3.352, 3.627, -15.204], [6.692, 5.277, -15.204], [0.007, 1.958, -15.164], [7.525, 7.784, -15.145], [1.695, 6.943, -15.123], [2.526, 1.12, -15.108], [5.043, 4.465, -13.097], [6.526, 1.223, -13.081], [1.724, 2.999, -13.058], [3.54, 7.681, -13.038], [8.267, 5.96, -12.961], [0.839, 0.34, -12.872], [7.519, 3.552, -12.578], [5.878, 6.917, -12.577], [2.576, 5.368, -12.577], [4.217, 2.0, -12.302], [2.035, 2.0, -10.442], [6.228, 2.199, -10.374], [1.493, 6.146, -10.297], [6.84, 6.333, -10.241], [2.124, 8.277, -8.94], [6.215, 4.243, -8.868], [2.044, 4.086, -8.858], [6.334, 0.086, -8.865], [4.12, 4.201, -7.385], [4.212, 8.335, -7.426], [-0.03, 4.135, -7.367], [0.063, 8.375, -7.372], [4.174, 6.277, -5.907], [4.174, 2.082, -5.931], [0.003, 6.257, -5.921], [0.003, 2.078, -5.877], [6.262, 2.087, -4.428], [6.262, 6.262, -4.428], [2.087, 2.087, -4.428], [2.087, 6.262, -4.428], [6.262, 4.174, -2.952], [6.262, 0.0, -2.952], [2.087, 4.174, -2.952], [2.087, 0.0, -2.952], [0.0, 8.349, -1.476], [0.0, 4.174, -1.476], [4.174, 8.349, -1.476], [4.174, 4.174, -1.476], [0.0, 2.087, 0.0], [0.0, 6.262, 0.0], [4.174, 2.087, 0.0], [4.174, 6.262, 0.0], [2.087, 6.262, 1.476], [2.087, 2.087, 1.476], [6.262, 6.262, 1.476], [6.262, 2.087, 1.476], [2.087, 0.0, 2.952], [2.087, 4.174, 2.952], [6.262, 0.0, 2.952], [6.262, 4.174, 2.952], [4.174, 4.174, 4.428], [4.174, 8.349, 4.428], [0.0, 4.174, 4.428], [0.0, 0.0, 4.428], [4.173, 6.26, 5.928], [4.169, 2.087, 5.875], [0.009, 6.26, 5.906], [0.0, 2.088, 5.915], [6.229, 2.076, 7.363], [6.284, 6.257, 7.396], [2.113, 2.093, 7.373], [2.072, 6.272, 7.418], [6.282, 8.349, 8.854], [2.066, 4.167, 8.88], [6.24, 4.157, 8.871], [2.116, 0.022, 8.894], [0.012, 0.491, 10.352], [8.313, 3.693, 10.361], [4.166, 4.164, 10.382], [4.206, 0.06, 10.397], [8.258, 6.265, 11.594], [4.077, 6.263, 12.269], [5.703, 2.868, 12.576], [2.432, 1.337, 12.635], [8.277, 2.097, 12.918], [7.289, 7.982, 12.99], [6.326, 5.322, 13.016], [1.822, 7.227, 13.016], [0.862, 4.575, 13.018], [4.731, 0.576, 13.14], [3.415, 3.629, 13.144], [7.427, 3.777, 15.154], [0.73, 0.42, 15.156], [5.73, 7.11, 15.19], [2.427, 5.438, 15.198], [6.572, 1.298, 15.22], [1.586, 2.897, 15.233], [8.249, 6.276, 15.228], [4.914, 4.6, 15.259], [3.242, 7.942, 15.261], [4.078, 2.102, 15.316], [0.733, 4.603, 17.405], [5.768, 2.95, 17.424], [2.388, 1.249, 17.423], [7.419, 7.946, 17.404], [4.077, 6.273, 17.426], [8.252, 2.098, 17.386], [4.913, 0.435, 17.417], [1.572, 7.099, 17.407], [6.582, 5.449, 17.408], [3.242, 3.762, 17.424], [7.417, 3.767, 19.595], [4.079, 2.098, 19.599], [0.733, 0.428, 19.599], [5.747, 7.108, 19.602], [2.404, 5.444, 19.601], [1.572, 2.931, 19.595], [6.582, 1.266, 19.598], [3.243, 7.944, 19.597], [8.247, 6.278, 19.601], [4.911, 4.607, 19.602], [1.583, 7.116, 21.77], [6.573, 5.448, 21.772], [3.245, 3.76, 21.758], [8.237, 2.092, 21.758], [4.915, 0.432, 21.767], [0.735, 4.602, 21.804], [5.748, 2.932, 21.834], [2.407, 1.266, 21.821], [7.414, 7.943, 21.836], [4.077, 6.277, 21.832]]}, "structure_relaxed_in_r2scan": {"lattice_angstrom": [[8.349, 0.0, 0.0], [0.0, 8.349, 0.0], [4.058, 0.154, 39.179]], "species": ["Ga", "Ga", "Ga", "Ga", "Ga", "Ga", "Ga", "Ga", "Ga", "Ga", "Ti", "Ti", "Ti", "Ti", "Ti", "Ga", "P", "P", "P", "P", "In", "In", "In", "In", "P", "P", "P", "P", "In", "In", "In", "In", "P", "P", "P", "P", "In", "In", "In", "In", "P", "P", "P", "P", "In", "In", "In", "In", "P", "P", "P", "P", "In", "In", "In", "In", "P", "P", "P", "P", "In", "In", "In", "In", "P", "P", "P", "P", "In", "In", "In", "In", "P", "P", "P", "P", "In", "In", "In", "In", "P", "P", "P", "P", "Ti", "Ga", "Ti", "Ti", "Ga", "Ti", "Ti", "Ga", "Ga", "Ga", "Ga", "Ga", "Ga", "Ga", "Ga", "Ga", "Ga", "Ti", "Ti", "Ti", "Ti", "Ti", "Ga", "Ga", "Ga", "Ga", "Ga", "Ga", "Ga", "Ga", "Ga", "Ga", "Ga", "Ga", "Ga", "Ga", "Ga", "Ti", "Ti", "Ti", "Ti", "Ti", "Ga", "Ga", "Ga", "Ga", "Ga"], "cartesian_positions_angstrom": [[4.209, 6.124, -15.249], [5.858, 2.787, -15.215], [5.016, 0.283, -15.227], [0.826, 4.458, -15.224], [3.355, 3.631, -15.208], [6.698, 5.271, -15.231], [0.02, 1.955, -15.178], [7.543, 7.78, -15.177], [1.704, 6.955, -15.152], [2.53, 1.124, -15.13], [5.009, 4.502, -13.094], [6.475, 1.236, -13.069], [1.794, 3.022, -13.032], [3.577, 7.675, -13.069], [8.26, 5.928, -12.948], [0.833, 0.326, -12.885], [7.516, 3.513, -12.552], [5.9, 6.916, -12.589], [2.591, 5.399, -12.575], [4.198, 2.037, -12.357], [1.966, 1.993, -10.443], [6.23, 2.197, -10.374], [1.497, 6.154, -10.3], [6.876, 6.316, -10.25], [2.122, 8.278, -8.934], [6.206, 4.241, -8.861], [2.029, 4.085, -8.861], [6.339, 0.071, -8.87], [4.111, 4.2, -7.383], [4.214, 8.335, -7.428], [-0.034, 4.133, -7.364], [0.06, 8.377, -7.37], [4.173, 6.278, -5.907], [4.172, 2.082, -5.932], [-0.0, 6.259, -5.923], [0.002, 2.078, -5.874], [6.262, 2.087, -4.428], [6.262, 6.262, -4.428], [2.087, 2.087, -4.428], [2.087, 6.262, -4.428], [6.262, 4.174, -2.952], [6.262, 0.0, -2.952], [2.087, 4.174, -2.952], [2.087, 0.0, -2.952], [0.0, 8.349, -1.476], [0.0, 4.174, -1.476], [4.174, 8.349, -1.476], [4.174, 4.174, -1.476], [0.0, 2.087, 0.0], [0.0, 6.262, 0.0], [4.174, 2.087, 0.0], [4.174, 6.262, 0.0], [2.087, 6.262, 1.476], [2.087, 2.087, 1.476], [6.262, 6.262, 1.476], [6.262, 2.087, 1.476], [2.087, 0.0, 2.952], [2.087, 4.174, 2.952], [6.262, 0.0, 2.952], [6.262, 4.174, 2.952], [4.174, 4.174, 4.428], [4.174, 8.349, 4.428], [0.0, 4.174, 4.428], [0.0, 0.0, 4.428], [4.175, 6.261, 5.93], [4.172, 2.087, 5.874], [0.018, 6.259, 5.898], [0.005, 2.089, 5.918], [6.23, 2.081, 7.361], [6.297, 6.263, 7.386], [2.122, 2.082, 7.377], [2.072, 6.26, 7.422], [6.311, 8.354, 8.846], [2.069, 4.151, 8.889], [6.252, 4.163, 8.862], [2.131, 0.014, 8.897], [0.04, 0.514, 10.351], [8.312, 3.663, 10.359], [4.188, 4.201, 10.384], [4.238, 0.053, 10.395], [8.246, 6.253, 11.534], [4.058, 6.241, 12.306], [5.708, 2.895, 12.586], [2.401, 1.31, 12.656], [8.275, 2.093, 12.923], [7.259, 7.991, 12.912], [6.339, 5.386, 13.036], [1.786, 7.178, 13.029], [0.86, 4.571, 12.974], [4.707, 0.604, 13.111], [3.412, 3.598, 13.125], [7.431, 3.779, 15.145], [0.71, 0.421, 15.155], [5.73, 7.116, 15.198], [2.406, 5.43, 15.212], [6.573, 1.302, 15.236], [1.569, 2.897, 15.269], [8.241, 6.279, 15.233], [4.911, 4.603, 15.254], [3.223, 7.942, 15.253], [4.072, 2.101, 15.313], [0.73, 4.599, 17.417], [5.746, 2.944, 17.424], [2.398, 1.253, 17.422], [7.412, 7.95, 17.414], [4.074, 6.271, 17.435], [8.245, 2.098, 17.38], [4.911, 0.427, 17.41], [1.561, 7.102, 17.372], [6.582, 5.445, 17.362], [3.235, 3.769, 17.438], [7.413, 3.765, 19.605], [4.079, 2.099, 19.626], [0.732, 0.43, 19.614], [5.742, 7.111, 19.607], [2.402, 5.442, 19.608], [1.566, 2.93, 19.603], [6.576, 1.264, 19.612], [3.243, 7.944, 19.605], [8.245, 6.274, 19.597], [4.91, 4.606, 19.615], [1.576, 7.118, 21.789], [6.576, 5.444, 21.798], [3.238, 3.764, 21.784], [8.248, 2.102, 21.788], [4.915, 0.428, 21.777], [0.735, 4.607, 21.8], [5.746, 2.932, 21.831], [2.41, 1.264, 21.812], [7.411, 7.952, 21.82], [4.076, 6.278, 21.819]]}}], "notes_on_the_results": {"notes": ["in cell 1 the two interfaces together are rich in the semiconductor's anions, as the search could choose among a face's endings and add atoms; a real contact with fewer to draw on could have another barrier", "the search could add or remove atoms at the chemical potentials given, as if from a reservoir, and the interface energy includes what that gained; had the two crystals been their only source, with pure elements left over, the same cells would give 1.29 J/m², or less if those elements reacted in turn"]}, "run_times": ["structure search with the learned potential PET-MAD, 2 runs (131 to 132 atoms): 555 to 563 s each on 16 vCPUs (Intel Xeon).", "r²SCAN relaxation in our DFT code (131 atoms): 120 s on 16 vCPUs (AMD EPYC).", "r²SCAN single point in our DFT code (131 atoms): 663 s on 16 vCPUs (AMD EPYC)."]}